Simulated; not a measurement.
{"formula": "Mg2HgZnSe4", "space_group": "I-42m", "property": "surface energy and band edges", "of": {"face": "(1 1 0)", "terminations": ["HgZnSe2, with Se at 1.96 Å beneath it as cut", "Se, with 2 Mg at 0.14 Å beneath it as cut"]}, "method": {"name": "r²SCAN+rVV10 on a slab, with HSE06 for the band edges that are marked so", "program": "dft", "known_error": "In our tests on ten faces, ionisation energies were on average 0.4 eV off in HSE06 and 0.8 in r²SCAN, and up to 1.1 and 1.7 too low (MgO), and seven faces' affinities 0.3 and 0.4 eV off on average, and up to 0.9 and 1.2; the surface energy is untested."}, "notes": ["The cut breaks 4.1 Mg–Se (2.56 Å), 2.0 Hg–Se (2.67 Å) and 2.0 Zn–Se (2.45 Å) bonds per nm², for the two new faces together.", "The slab's two sides differ, so its energy and stress are their means, and any pair of numbers is in the order of the terminations.", "The slab is bare and stoichiometric. A learned potential (PET-OMat) chose its cut and starting positions, from which r²SCAN+rVV10 relaxed it, with its middle held. A reconstruction may have been missed.", "The remaining notes are on the crystal's structure and ground state.", "The gap in r²SCAN+rVV10 is typically 20 to 30% too narrow, by our tests.", "With spin–orbit coupling a gap in r²SCAN+rVV10 is usually too narrow, so it needn't be nearer the real one than the gap without."], "structure": {"cell": {"a": 5.936, "c": 11.681}, "sites": [["Mg", "4d", 0, 0.5, 0.25], ["Hg", "2a", 0, 0, 0], ["Zn", "2b", 0, 0, 0.5], ["Se", "8i", 0.2338, 0.2338, 0.3747]], "relaxed_in": "r²SCAN+rVV10", "starting_structure": "a calculated one from the Alexandria database", "slab": {"atoms": 40, "thickness_A": 21.0, "surface_cell": {"a": 7.19, "b": 7.19, "gamma": 108.6}}}, "values": {"mean_surface_energy_J_per_m2": 0.52, "ionisation_energy_eV": [6.39, 5.96], "electron_affinity_eV": [4.77, 4.34], "ionisation_energy_hse06_eV": [6.68, 6.28], "electron_affinity_hse06_eV": [4.55, 4.15], "mean_tensile_surface_stress_averaged_over_directions_N_per_m": 0.3, "outer_atoms_move_out_from_slab_middle_A": [{"Se": 0.16, "Zn": -0.56, "Hg": -0.49}, {"Se": 0.2}]}, "ground_state": {"method": "r²SCAN+rVV10", "program": "dft", "energy_above_hull_meV_per_atom": 29, "magnetic_order": "none"}, "notes_on_the_results": {"notes": ["The values leave out spin–orbit coupling, which takes the crystal's gap from 1.62 to 1.51 eV, and can move both band edges."]}, "run_times": {"this_property": ["The learned potential PET-OMat, first guess at the structure, which DFT may not use (8 atoms): 7 s on 4 vCPUs (Intel Xeon).", "The learned potential PET-OMat, screening and relaxations of candidate slabs, 3 runs (at most 128 atoms): from 39 s (1 face) to 5.8 min (13 faces) on 16 vCPUs, summing to 7.2 min.", "r²SCAN+rVV10 single point, 11 runs: from 16 s (40 atoms, 3 k-points, cell with vacuum) to 2.7 min (64 atoms, 49 k-points, cell with vacuum) on 16 vCPUs (AMD EPYC), summing to 8.7 min.", "r²SCAN+rVV10 single point (24 atoms, 4 k-points, cell with vacuum): 26 s on 4 vCPUs (AMD EPYC).", "r²SCAN+rVV10 single point, 4 runs: from 8 s (8 atoms, 54 k-points) to 32 s (24 atoms, 9 k-points, cell with vacuum) on 4 vCPUs, summing to 79 s.", "r²SCAN+rVV10 relaxation in a fixed cell (24 atoms, 9 k-points, cell with vacuum, 4 steps): 1.7 min on 4 vCPUs (Intel Xeon Platinum 8488C).", "r²SCAN+rVV10 relaxation in a fixed cell, 5 runs (cell with vacuum): from 32 s (40 atoms, 3 k-points, 6 steps) to 65 s (64 atoms, 4 k-points, 7 steps) on 16 vCPUs (AMD EPYC), summing to 3.7 min.", "r²SCAN+rVV10 single point with band energies, 3 runs (cell with vacuum): from 40 s (40 atoms, 9 k-points, bands at 13 k-points) to 3.2 min (64 atoms, 8 k-points, bands at 18 k-points) on 16 vCPUs (AMD EPYC), summing to 5.3 min.", "r²SCAN+rVV10 single point with band energies, 2 runs (8 atoms, bands at 1 k-point): 8 s (32 k-points) and 10 s (75 k-points) on 4 vCPUs (AMD EPYC).", "HSE06 single point, 4 runs: from 14 s (8 atoms, 75 k-points) to 2.4 min (48 atoms, 4 k-points, cell with vacuum) on 16 vCPUs (AMD EPYC), summing to 4.9 min.", "Together these used 8.2 vCPU-hours.", "These runs were for 3 cuts of its faces together."]}}